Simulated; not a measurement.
{"formula": "KLiBe2F6", "space_group": "C2/c", "property": "spin–orbit splittings at the band edges", "method": {"name": "r²SCAN with spin–orbit coupling", "program": "dft", "known_error": "In our tests on 11 semiconductors with no atom heavier than tellurium, r²SCAN's split-off energies were typically 5% under the measured ones (in Carrier and Wei, arXiv:cond-mat/0403409), while its gaps are usually too narrow, and its spin splittings have had only one test against measurement (Sakano et al., arXiv:1205.3005)."}, "notes": ["The bands, and so the gap, were made self-consistent with spin–orbit coupling, with no atom moved.", "The crystal has an inversion, which with time reversal keeps every level twofold, so no band's spins are split.", "The remaining notes are on the crystal's structure and ground state.", "The gap of a halide in r²SCAN is typically 25 to 35% too narrow, by our tests."], "structure": {"cell": {"a": 9.553, "b": 9.298, "c": 5.124, "beta": 103.49}, "sites": [["K", "4e", 0, 0.199, 0.25], ["Li", "4e", 0, 0.5852, 0.25], ["Be", "8f", 0.2192, 0.0854, 0.8041], ["F", "8f", 0.1177, 0.4319, 0.1248], ["F", "8f", 0.1556, 0.2336, 0.74], ["F", "8f", 0.1585, 0.0116, 0.0371]], "relaxed_in": "r²SCAN", "starting_structure": "a calculated one from the Alexandria database"}, "values": {"r²SCAN_gap_without_the_coupling_eV": 8.67, "r²SCAN_gap_with_the_coupling_eV": 8.67, "valence_top_at": "Γ", "conduction_bottom_at": "Γ", "valence_spin_splitting_meV": 0, "valence_spin_splitting_coefficient_α_eV_Å": 0, "conduction_spin_splitting_meV": 0, "conduction_spin_splitting_coefficient_α_eV_Å": 0}, "ground_state": {"method": "r²SCAN", "program": "dft", "energy_above_hull_meV_per_atom": 14, "magnetic_order": "none"}, "notes_on_the_results": {"notes": ["Without the coupling, neither edge is a threefold level that lies clear of the other bands, so no split-off energy is given."]}, "run_times": {"this_property": ["r²SCAN+SOC single point with band energies (20 atoms, 48 k-points, with a search for the band edges over many further k-points): 13 s on 16 vCPUs (Intel Xeon)."]}}